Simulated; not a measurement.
{"formula": "Yb3SbBr3", "space_group": "Pm-3m", "property": "Bader charges", "method": {"name": "r²SCAN+rVV10, with Bader's analysis of the density", "program": "our DFT code", "known_error": "In our tests on over 100 crystals, our DFT code's and VASP's mean charges of an element differed by 0.01 e in the median, and by about 0.3 e at most, in perchlorates, where our DFT code's match a calculation with all the electrons."}, "notes": ["A Bader charge is not an oxidation state: in a salt it's usually smaller, and in an alloy it also counts how the atoms share the space.", "Our own script averages the atoms' charges, and gives any maximum of the density on a bond between two like atoms of a non-metal or metalloid to those atoms.", "Electrons between the atoms, as in an electride, count as an atom's unless the density has a maximum there.", "The values leave out spin–orbit coupling.", "The remaining notes are on the crystal's structure and ground state.", "r²SCAN binds trivalent Yb too weakly, by about 0.6 eV for each Yb atom beyond its usual error, and divalent YbCl₂ by 0.4, in our tests against measurement."], "caution": "The crystal's structure or ground state is in some doubt; see the notes after the results.", "structure": {"cell": {"a": 5.984}, "sites": [["Yb", "3c", 0, 0.5, 0.5], ["Sb", "1b", 0.5, 0.5, 0.5], ["Br", "3d", 0.5, 0, 0]], "relaxed_in": "r²SCAN+rVV10", "starting_structure": "a calculated one from the Open Quantum Materials Database"}, "values": {"mean_charges_e": {"Yb": 1.45, "Sb": -1.87, "Br": -0.83}, "mean_basin_volumes_Å3": {"Yb": 17.7, "Sb": 44.2, "Br": 38.4}}, "ground_state": {"method": "r²SCAN+rVV10", "program": "our DFT code", "energy_above_hull_meV_per_atom": 17, "magnetic_order": "none"}, "notes_on_the_results": {"notes": ["The remaining notes are on the crystal's structure and ground state.", "r²SCAN puts ytterbium's filled 4f states too high, which often closes a gap. In that functional the crystal's electrons nearly fill whole bands, so the real one may well be a semiconductor.", "Spin–orbit coupling takes the ground state's density of states at the Fermi level from 0.09 to 5.19 per eV per atom. So large a change may come from a sharp peak, and is then unreliable."]}, "run_times": {"this_property": ["Our DFT code, r²SCAN+rVV10 single point with Bader charges (7 atoms, 500 k-points): 18 s on 4 vCPUs (Intel Xeon)."]}}